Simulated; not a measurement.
{"formula": "La6PdAg", "space_group": "I4/mmm", "property": "electric field gradients and quadrupole couplings", "method": {"name": "r²SCAN", "program": "our DFT code", "known_error": "In our tests on 74 crystals, none a known magnet or with a U, 83 quadrupole couplings lay typically 10% from the measured ones, but small ones can be far off, and in four salts with nearly degenerate d orbitals Fe's Mössbauer splittings were mostly 1.6 to 3 times too large."}, "notes": ["The gradients are for atoms at rest. Vzz is the tensor's principal value of largest size. A coupling is the size of eQVzz/h, for the isotope's tabulated quadrupole moment Q (Stone, IAEA, INDC(NDS)-0833, 2021). A site's number counts its element's sites in the structure's order.", "The gradient at Pd is what is left of large parts that cancel. In our repeats of gradients over 0.3 × 10²¹ V/m² that passed our other checks, our DFT code's and VASP's sizes differed by over a quarter at 3 of 36 sites of Pd and 12 of 55 of Pt.", "The gradients are those of the magnetic state, whose order, uneven filling of the orbitals or slight distortion can give a site a gradient or an asymmetry that the structure's symmetry forbids. Where it makes a site's atoms differ, the largest is given. An NQR line leaves out the hyperfine field of that order, which would split it.", "The remaining notes are on the crystal's structure and ground state.", "r²SCAN can give a metal moments that are too large, or that the real one lacks, and can choose the wrong order."], "caution": "Some of these results are doubtful; see the notes after them.", "structure": {"cell": {"a": 5.37, "c": 17.778}, "sites": [["La", "4e", 0, 0, 0.25], ["La", "8g", 0, 0.5, 0.1018], ["Pd", "2a", 0, 0, 0], ["Ag", "2b", 0, 0, 0.5]], "relaxed_in": "r²SCAN", "starting_structure": "a calculated one from the Alexandria database"}, "values": {"sites": {"La1": {"Vzz_1e21_V_per_m2": 4.1, "asymmetry": 0.0, "Vzz_axis": "along c", "isotope": "139La", "quadrupole_coupling_size_MHz": 20.4, "highest_NQR_line_MHz": 4.37}, "La2": {"Vzz_1e21_V_per_m2": 3.22, "asymmetry": 0.23, "Vzz_axis": "along c (towards a neighbouring La)", "isotope": "139La", "quadrupole_coupling_size_MHz": 16.0, "highest_NQR_line_MHz": 3.42}, "Pd": {"Vzz_1e21_V_per_m2": -2.83, "asymmetry": 0.0, "isotope": "105Pd", "quadrupole_coupling_size_MHz": 45.2, "highest_NQR_line_MHz": 13.6}, "Ag": {"Vzz_1e21_V_per_m2": -5.05, "asymmetry": 0.0}}}, "ground_state": {"method": "r²SCAN", "program": "our DFT code", "energy_above_hull_meV_per_atom": 43, "magnetic_order": "antiferromagnetic"}, "notes_on_the_results": {"notes": ["At Pd and Ag, a coarser mesh of k-points may change the gradient by up to a quarter, or by 0.04 × 10²¹ V/m² where it is small."]}, "run_times": {"this_property": ["Our DFT code, r²SCAN single point with electric field gradients, 2 runs (8 atoms, spin-polarised): 1.8 min (1,728 k-points) and 1.8 min (800 k-points) on 16 vCPUs (AMD EPYC)."]}}